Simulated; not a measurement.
{"formula": "Cs2V2O(PO4)2", "space_group": "P-1", "property": "magnetic ground state among collinear orders", "method": {"name": "r²SCAN+U (U = 1 eV on V)", "program": "dft", "known_error": "On oxides and halides with a U in our tests, it told rightly whether a magnet has a net moment or is an antiferromagnet in 158 of 184, missed measured ordered moments by 0.3 μB on average, and gave an order to 10 of 11 that really have none. Its competing phases and elements may have used any of our builds. Put on one zero, their energies agreed within 0.13 meV per atom in nine of ten, but about one magnetic run in fifty ended in another state."}, "notes": ["The moments are spins alone, and a site's is that within a sphere whose radius is about 0.4 of its atom's shortest bond.", "In our tests on oxides, the gap in r²SCAN with a U missed measured ones by 0.5 eV on average, and was about as often too wide as too narrow."], "caution": "Some of these results are doubtful; see the notes after them.", "structure": {"cell": {"a": 4.945, "b": 7.301, "c": 8.194, "alpha": 96.37, "beta": 106.43, "gamma": 108.22}, "sites": [["Cs", "2i", 0.2176, 0.7992, 0.6447], ["V", "2i", 0.1623, 0.2492, 0.9729], ["P", "2i", 0.3799, 0.6497, 0.2362], ["O", "1a", 0, 0, 0], ["O", "2i", 0.0735, 0.6789, 0.2193], ["O", "2i", 0.309, 0.4226, 0.1991], ["O", "2i", 0.3929, 0.2454, 0.5878], ["O", "2i", 0.4734, 0.7279, 0.0826]], "relaxed_in": "r²SCAN+U (U = 1 eV on V)", "starting_structure": "a calculated one from the Open Quantum Materials Database"}, "values": {"magnetic_order": "antiferromagnetic", "kind_of_order_is_decided_in_this_method": true, "net_moment_μB_per_formula_unit": 0.0, "site_moments_μB": {"V": [1.39, -1.39]}, "list_of_orders": [{"order": "the ground state's order (spins opposed in all of the V–V pairs at 3.62 Å, all at 3.99 Å, all at 4.46 Å and all at 7.68 Å)", "energy_meV_per_magnetic_atom": -19.4}, {"order": "spins opposed in all of the V–V pairs at 3.62 Å, all at 3.99 Å, all at 4.46 Å and none at 7.68 Å", "energy_meV_per_magnetic_atom": -19.4}, {"order": "spins opposed in all of the V–V pairs at 3.62 Å, none at 3.99 Å, all at 4.46 Å and none at 7.68 Å", "energy_meV_per_magnetic_atom": -19.2}, {"order": "spins opposed in all of the V–V pairs at 3.62 Å, none at 3.99 Å, all at 4.46 Å and all at 7.68 Å", "energy_meV_per_magnetic_atom": -19.2}, {"order": "parallel spins", "energy_meV_per_magnetic_atom": 0}]}, "ground_state": {"method": "r²SCAN+U", "program": "dft", "energy_above_hull_meV_per_atom": 52}, "notes_on_the_results": {"notes": ["By their coarse meshes of k-points, the list's energies can be several meV off.", "Spins are opposed in all of the V–V pairs at 3.62 Å and in all at 3.99 Å. The spins form alternating (010) layers, 3.4 Å apart. The pairs that O bridges at over 140° are V–O–V at 3.62 Å (180°), all opposed.", "This is the lowest state found from 17 collinear starts. The list's distances and energies, per V, are from rougher runs with fewer k-points, on the structure relaxed from parallel spins. With the full k-points, and relaxed only where that promised a gain, this state lies 19.4 meV per V below parallel spins. Relaxing this order promised next to no gain, so its structure is the one to which the parallel start relaxed. The list leaves out further states, from −19.0 up.", "The electrons with a U may settle in several states, and this is the lowest that a search found in this cell."]}}